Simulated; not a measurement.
{"formula": "LaY14Mg", "space_group": "Amm2", "property": "magnetic ground state among collinear orders", "method": {"name": "r²SCAN", "program": "dft", "known_error": "On metals with no moment on V to Ni or in an f shell in our tests, it told rightly whether a magnet has a net moment or is an antiferromagnet in 4 of 7, gave moments to 7 of 18 that have no magnetic order, and made weak magnets' moments several times too large. Its competing phases and elements may have used any of our builds. Put on one zero, their energies agreed within 0.13 meV per atom in nine of ten, but about one magnetic run in fifty ended in another state."}, "notes": ["The moments are spins alone, and a site's is that within a sphere whose radius is about 0.4 of its atom's shortest bond.", "A label such as Y1 counts that element's sites, in the structure's order."], "caution": "Some of these results are doubtful; see the notes after them.", "values": {"magnetic_order": "antiferromagnetic", "kind_of_order_is_decided_in_this_method": true, "net_moment_μB_per_formula_unit": 0.0, "site_moments_μB": {"Y1": [0.16, -0.16], "Y2": [0.07, -0.07], "Y3": [0.12, -0.12], "Y4": [0.25, -0.25], "Y6": [0.15, -0.15], "Y7": [0.21, -0.21]}, "list_of_orders": [{"order": "the ground state's order (spins opposed in all of the Y7–Y7 pairs at 5.49 Å)", "energy_meV_per_magnetic_atom": -12.4}, {"order": "spins opposed in all of the Y3–Y6 pairs at 3.40 Å (0.3 μB on only 6/11 of the Y)", "energy_meV_per_magnetic_atom": 0}]}, "structure": {"cell": {"a": 11.196, "b": 8.468, "c": 11.179}, "sites": [["La", "2a", 0, 0, 0], ["Y", "2b", 0.5, 0, -0.0003], ["Y", "2b", 0.5, 0, 0.5584], ["Y", "4c", 0.2505, 0, 0.2092], ["Y", "4c", 0.2561, 0, 0.7712], ["Y", "4d", 0, 0.2244, 0.2638], ["Y", "4e", 0.5, 0.2101, 0.2791], ["Y", "8f", 0.2452, 0.2094, 0.4913], ["Mg", "2a", 0, 0, 0.53]], "relaxed_in": "r²SCAN", "starting_structure": "a calculated one from the Alexandria database"}, "ground_state": {"method": "r²SCAN", "program": "dft", "energy_above_hull_meV_per_atom": 78}, "notes_on_the_results": {"notes": ["By their coarse meshes of k-points, the list's energies can be several meV off.", "Started from a learned potential's guess instead, DFT relaxes the crystal into another form, with space group Amm2 and 33.17 Å³ per atom, which is 54 meV per atom lower, and which the energy above the hull doesn't count. That form is antiferromagnetic, with moments of up to 0.49 μB within atomic spheres.", "Spins are parallel out to 5.46 Å, and opposed in all of the Y7–Y7 pairs at 5.49 Å and in none of the Y6–Y6 pairs at 5.63 Å. The spins form (100) layers 2.8 to 5.6 Å apart, three up and three down. DFT often gives a metal weak moments that the real one lacks, so this one's may not be real.", "This is the lowest state found from 20 collinear starts. The list's distances and energies, per magnetic atom, are from rougher runs with fewer k-points, on one structure close to the final one. With the two compared states relaxed and with the full k-points, this state lies 10.7 meV per magnetic atom below parallel spins. The atoms that count as magnetic here are 64% of the Y."]}}